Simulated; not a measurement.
{"formula": "Y3SnSe2", "space_group": "Immm", "property": "Mössbauer parameters", "of": {"nucleus": "119Sn"}, "method": {"name": "r²SCAN+rVV10", "program": "dft", "known_error": "In our tests its isomer shifts missed 27 measured ones by 0.12 mm/s on average, and its splittings were typically a quarter off, and too large for tin(II)."}, "notes": ["The parameters are for atoms at rest. Velocities are for the γ ray of 23.87 keV. The splitting has the sign of eQVzz, for the excited level's tabulated quadrupole moment Q of −132 mb (Stone, IAEA, INDC(NDS)-0833, 2021).", "The isomer shift is against CaSnO₃ or SnO₂, from the density at the nucleus by a straight line that is fitted to the measured shifts of 27 sites. How well it ranks similar crystals hasn't been tested.", "Spin–orbit coupling is left out, which can move the gradients at and beside Sn. In our tests it moved some heavy elements' by next to nothing, and Bi's in Bi₂Se₃ by over half."], "values": {"sites": {"Sn": {"isomer_shift_mm_per_s": 1.87, "quadrupole_splitting_mm_per_s": -0.15, "Vzz_1e21_V_per_m2": 1.79, "asymmetry": 0.36, "Vzz_axis": "along b (towards a neighbouring Y)"}}}, "structure": {"cell": {"a": 4.195, "b": 5.914, "c": 12.518}, "sites": [["Y", "2a", 0, 0, 0], ["Y", "4i", 0, 0, 0.33], ["Sn", "2d", 0.5, 0, 0.5], ["Se", "4j", 0.5, 0, 0.1659]], "relaxed_in": "r²SCAN+rVV10", "starting_structure": "a calculated one from the Alexandria database"}, "ground_state": {"method": "r²SCAN+rVV10", "program": "dft", "energy_above_hull_meV_per_atom": 0, "magnetic_order": "none"}, "notes_on_the_results": {"notes": ["At Sn, a coarser mesh of k-points changes the quadrupole splitting by 0.02 mm/s.", "By Löwdin's projections, Sn's valence shell holds 1.35 s and 3.41 p electrons, of which the p orbital along the axis of Vzz holds 1.13 electrons, and the two across it 1.14 each on average. These counts move charge from anions to cations, so they compare only between sites with like neighbours, and to about 0.03 electron. In our tests an imbalance of under 0.2 electron followed the gradient poorly. In a few test crystals an s electron was worth about +3.6 mm/s of shift, and a p electron −0.4."]}, "run_times": {"this_property": ["r²SCAN+rVV10 single point with electric field gradients, 2 runs (6 atoms): 12 s (1,125 k-points) and 17 s (2,560 k-points) on 16 vCPUs (AMD EPYC).", "r²SCAN+rVV10 single point (6 atoms, 560 k-points): 28 s on 4 vCPUs (AMD EPYC).", "Together these used 9.6 vCPU-minutes."]}}